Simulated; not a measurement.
{"formula": "SrMgNiF6", "space_group": "P-31c", "property": "dielectric response", "method": {"name": "r²SCAN+U (U = 2.4 eV on Ni) finite displacements for the vibrations and the Born charges, by forces and Berry phases, and HSE06 perturbation theory for the electronic permittivity, at 0 K, in its magnetic order", "program": "dft", "known_error": "In our tests of this method on magnetic insulators in which HSE06 gave a value, most of them with a U, the electronic permittivity was typically 5% from the measured one (12 crystals, whose mean errors reached 10%), and the static one typically 7% (15, many measured at room temperature, whose mean errors reached 21%)."}, "notes": ["Perturbation theory here doesn't take r²SCAN with spin, so the electronic permittivity is HSE06's, on the same structure.", "The indices and the reflectance, at normal incidence, hold well below the gap and above the vibrations, and the polarisability is by Clausius and Mossotti's relation. A single permittivity is a mean over directions, and the single index and the reflectance follow from the mean electronic permittivity. The principal indices are listed lowest first, and the birefringence is their spread.", "Tensors have x along a and y in the plane of a and b, and a Born tensor is that of the atom at its site's listed position, with a row for each direction of the field.", "The listed frequencies are harmonic, at Γ and transverse, with each degenerate set given once. Stability away from Γ wasn't calculated.", "The remaining notes are on the crystal's structure and ground state.", "In our tests on five chlorides and bromides, the gap in r²SCAN with a U was up to 1.5 eV too narrow. We have tested no fluoride, whose gap may be several eV too narrow.", "r²SCAN+U can choose the wrong magnetic order, or give one to a crystal that really has none."], "caution": "The crystal's structure or ground state is in some doubt; see the notes after the results.", "structure": {"cell": {"a": 5.235, "c": 10.438}, "sites": [["Sr", "2b", 0, 0, 0], ["Mg", "2c", "1/3", "2/3", 0.25], ["Ni", "2d", "2/3", "1/3", 0.25], ["F", "12i", 0.0034, 0.3673, 0.1447]], "relaxed_in": "r²SCAN+U (U = 2.4 eV on Ni)", "starting_structure": "a calculated one from the Alexandria database"}, "values": {"static_permittivity": 5.91, "electronic_permittivity": 2.04, "ionic_permittivity": 3.87, "refractive_index": 1.43, "principal_refractive_indices": [1.422, 1.432, 1.432], "birefringence": 0.01, "reflectance_below_the_gap": 0.031, "electronic_polarisability_Å3_per_formula_unit": 7.62, "static_permittivity_tensor": [[5.71, 0, 0], [0, 5.71, 0], [0, 0, 6.3]], "electronic_permittivity_tensor": [[2.05, 0, 0], [0, 2.05, 0], [0, 0, 2.02]], "born_charges_e": [{"site": "Sr", "mean": 2.46, "tensor": [[2.36, -0.06, 0], [0.06, 2.36, 0], [0, 0, 2.66]]}, {"site": "Mg", "mean": 1.97, "tensor": [[2.1, 0, 0], [0, 2.1, 0], [0, 0, 1.73]]}, {"site": "Ni", "mean": 1.98, "tensor": [[2.07, 0, 0], [0, 2.07, 0], [0, 0, 1.81]]}, {"site": "F", "mean": -1.07, "tensor": [[-1.18, 0, 0.26], [0, -0.99, -0.21], [0.25, -0.22, -1.03]]}], "infrared_active_frequencies_cm-1": [105, 110, 129, 138, 190, 211, 260, 292, 316, 338, 385, 389, 434, 450], "permittivity_that_each_adds": [0.95, 0.0, 0.11, 1.18, 0.0, 0.1, 0.1, 0.01, 0.04, 0.06, 0.07, 0.81, 0.3, 0.12], "other_optical_frequencies_cm-1": [86, 105, 146, 171, 184, 204, 219, 223, 242, 298, 314, 341, 389, 393, 405, 409, 455, 462, 470, 533], "highest_polar_longitudinal_frequency_cm-1": 541}, "ground_state": {"method": "r²SCAN+U", "program": "dft", "energy_above_hull_meV_per_atom": 18, "magnetic_order": "ferromagnetic", "kind_of_order_is_decided_in_this_method": false}, "notes_on_the_results": {"notes": ["Of the 3.87 that the ions add to the mean permittivity, 1.18 comes from the vibration at 138 cm⁻¹ (kinetic energy 56% Sr and 37% F), 0.95 from that at 105 cm⁻¹ (63% F and 36% Sr) and 0.81 from that at 389 cm⁻¹ (64% F, 21% Mg and 14% Ni). The polar vibrations' mean frequency, weighted by what each adds and taken over inverse squares, is 151 cm⁻¹.", "The lowest optical vibration's kinetic energy is 59% F, 31% Ni and 11% Mg, and the highest one's 51% F, 36% Mg and 13% Ni.", "The structure's symmetry forbids piezoelectricity.", "For comparison, the crystal was relaxed again and calculated wholly in PBEsol, with a U of 6.2 eV on Ni. Its volume there is 0.2% smaller. Its gap on the k-mesh is then 5.59 eV. That gives a mean electronic permittivity of 2.19 and a static one of 6.25, with the lowest vibration at 85 cm⁻¹. That relaxation, and any run in PBEsol with phonons or Berry phases, count in this record's times, but not in its values.", "The remaining notes are on the crystal's structure and ground state.", "The magnetic order is undecided, since the lowest states are too close to rank with confidence."]}, "run_times": {"this_property": ["r²SCAN+U finite-difference Γ-point phonons with their ground state (18 atoms, 48 k-points, spin-polarised): 57 s on 16 vCPUs (AMD EPYC).", "r²SCAN+U single point with Berry-phase polarisation (18 atoms, 75 k-points, spin-polarised): 18 s on 4 vCPUs (AMD EPYC).", "r²SCAN+U single point with Berry-phase polarisation, 9 runs (18 atoms, 75 k-points, spin-polarised): 13 to 30 s each on 16 vCPUs (AMD EPYC), summing to 3.4 min.", "HSE06 single point (18 atoms, 12 k-points, spin-polarised): 16 s on 16 vCPUs (AMD EPYC).", "HSE06 DFPT permittivity and Born charges with their ground state (18 atoms, 12 k-points, further k-points of its own for the field's response, spin-polarised): 3.3 min on 16 vCPUs (AMD EPYC).", "PBEsol+U single point, 2 runs (18 atoms, spin-polarised): 11 s (48 k-points) and 27 s (196 k-points) on 4 vCPUs (AMD EPYC).", "PBEsol+U relaxation (18 atoms, 48 k-points, spin-polarised, 5 steps): 21 s on 4 vCPUs (AMD EPYC).", "PBEsol+U single point with band energies, 2 runs (18 atoms, 196 k-points, spin-polarised): 11 s (bands at 21 k-points) and 13 s (bands at 37 k-points) on 16 vCPUs (AMD EPYC).", "PBEsol+U DFPT Γ-point phonons, permittivity and Born charges with their ground state (18 atoms, 48 k-points, further k-points of its own for the field's response, spin-polarised): 58 s on 16 vCPUs (AMD EPYC).", "Together these used 2.6 vCPU-hours."]}}